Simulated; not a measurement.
{"formula": "Ca5(AsO4)3F", "space_group": "P-1", "property": "elastic stiffness", "method": {"name": "r²SCAN, from the stresses under strains of about 1% with the atoms relaxed, at 0 K", "program": "dft", "known_error": "In our tests of r²SCAN on semiconductors and insulators without moments, the bulk modulus was typically 6% from the measured one (167 crystals), and the shear modulus 4%, mostly too high (57)."}, "notes": ["The constants are the independent ones, in Voigt's notation, with x along a and y in the plane of a and b.", "The first three moduli are a polycrystal's, as Hill's means of Reuss's and Voigt's bounds, and they give the sound speeds and the Debye temperature. The hydrostatic bulk modulus is a single crystal's, in the limit of zero pressure. The minimum conductivity is Cahill's estimate of what vibrations alone would carry in the same solid fully disordered, at high temperature, and isn't the crystal's.", "An elastically stable crystal can still have unstable vibrations.", "The remaining notes are on the crystal's structure and ground state.", "The gap in r²SCAN is typically 20 to 30% too narrow, by our tests."], "structure": {"cell": {"a": 6.98, "b": 9.558, "c": 9.653, "alpha": 60.55, "beta": 88.09, "gamma": 89}, "sites": [["Ca", "2i", 0.0022, 0.311, 0.3455], ["Ca", "2i", 0.2328, 0.749, 0.2477], ["Ca", "2i", 0.2442, 0.0077, 0.7556], ["Ca", "2i", 0.2665, 0.228, 1.006], ["Ca", "2i", 0.4958, 0.3563, 0.3006], ["As", "2i", 0.2258, 0.6283, 0.9735], ["As", "2i", 0.2631, 0.3891, 0.6303], ["As", "2i", 0.2632, 0.9737, 0.3959], ["O", "2i", 0.0509, 0.7679, 0.8981], ["O", "2i", 0.0515, 0.903, 0.3746], ["O", "2i", 0.0981, 0.2774, 0.7727], ["O", "2i", 0.2188, 0.5186, 0.879], ["O", "2i", 0.2161, 0.5191, 0.1737], ["O", "2i", 0.2116, 0.5877, 0.5324], ["O", "2i", 0.2575, 0.1745, 0.3125], ["O", "2i", 0.2789, 0.3125, 0.5065], ["O", "2i", 0.2956, 0.8757, 0.595], ["O", "2i", 0.4271, 0.9248, 0.2954], ["O", "2i", 0.4364, 0.7278, 0.9141], ["O", "2i", 0.4625, 0.3695, 0.7343], ["F", "2i", 0.2556, 0.9821, 0.0063]], "relaxed_in": "r²SCAN", "starting_structure": "a measured one from the Crystallography Open Database"}, "values": {"bulk_modulus_GPa": 81.4, "shear_modulus_GPa": 38.0, "young_modulus_GPa": 98.6, "poisson_ratio": 0.3, "elastically_stable": true, "elastic_constants_GPa": {"C11": 163, "C12": 54.9, "C13": 60.8, "C22": 122, "C23": 47.6, "C33": 138, "C44": 36.7, "C55": 37.2, "C66": 34.3, "C14": -1.0, "C15": 0.6, "C16": 4.2, "C24": -5.2, "C25": 9.2, "C26": 8.5, "C34": 1.9, "C35": 3.5, "C36": 0.7, "C45": 4.1, "C46": -2.9, "C56": -5.5}, "density_g_per_cm3": 3.77, "hydrostatic_bulk_modulus_GPa": 79.6, "bulk_modulus_bounds_GPa": [79.6, 83.3], "shear_modulus_bounds_GPa": [37.0, 39.0], "universal_anisotropy_index": 0.32, "bulk_over_shear_modulus": 2.14, "young_moduli_along_x_y_z_GPa": [125, 92.3, 108], "linear_compressibilities_along_x_y_z_per_TPa": [2.74, 5.7, 4.13], "longitudinal_sound_speed_km_per_s": 5.92, "transverse_sound_speed_km_per_s": 3.17, "mean_sound_speed_km_per_s": 3.54, "debye_temperature_K": 445, "minimum_lattice_thermal_conductivity_W_per_m_K": 1.2}, "measured": ["Measured on Ca5(AsO4)3F (svabite, P63/m): density 3.695 g/cm³.", "Measured on Ca5(AsO4)3F (svabite, P63/m): density 3.708 g/cm³ (calculated from X-ray cell)."], "ground_state": {"method": "r²SCAN", "program": "dft", "energy_above_hull_meV_per_atom": 0, "magnetic_order": "none"}, "run_times": {"this_property": ["r²SCAN relaxation in a fixed cell for the elastic constants, 13 runs (42 atoms, 36 k-points): from 27 s (2 steps) to 50 s (5 steps) on 16 vCPUs (AMD EPYC), summing to 9.2 min."]}}